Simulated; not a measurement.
{"formula": "Au6GaSb2", "space_group": "C2/m", "property": "optical response and colour of a metal", "method": {"name": "r²SCAN", "program": "dft", "known_error": "In our tests on 21 metals, its reflectance near 633 nm missed the measured one by 4 percentage points in the median, but by 19 to 28 in copper, TiN and AuAl₂, and in an earlier test by 38 in VN."}, "notes": ["The spectrum is that of independent particles, without local fields or spin–orbit coupling. The free electrons' damping isn't calculated, but taken as 0.1 eV. The transitions between bands are smeared by 0.1 eV, and their lifetimes, which would smooth peaks and dips, are left out.", "A reflectance is a flat surface's at normal incidence, and the colour is that of its mirror reflection in daylight. They and ε are means over polarisations. The film is free-standing and has that mean ε, and the sunlight is AM1.5G. The sphere is far smaller than the wavelength, and a value for a range is a mean over photon energy.", "r²SCAN puts the filled d bands of Au too high, so any transitions from them begin too low, in a true metal by some tenths of an eV.", "The lowest plasmon is taken as the first energy at which ε₁ rises through zero with an ε₂ under 2, or under 5 if that zero is sharp. The strongest peak of energy loss can lie far higher. Over 8 eV ε₁ often grazes zero, so the plasmon can be many eV wide, and another zero could have counted. Its energy hasn't been tested against measurement."], "structure": {"cell": {"a": 13.373, "b": 3.801, "c": 8.241, "beta": 110.16}, "sites": [["Au", "4i", 0.1721, 0, 0.9312], ["Au", "4i", 0.287, 0, 0.2978], ["Au", "4i", 0.4858, 0, 0.2269], ["Ga", "2a", 0, 0, 0], ["Sb", "4i", 0.1268, 0, 0.4267]], "relaxed_in": "r²SCAN", "starting_structure": "a calculated one from the Alexandria database"}, "values": {"unscreened_plasma_energy_of_free_electrons_eV": 4.67, "least_unscreened_plasma_energy_over_polarisations_eV": 4.36, "polarisation_of_plasmon_and_onset": "in the direction in which the crystal conducts best", "lowest_plasmon_eV": 9.72, "interband_onset_eV": null, "reflectance_percent": {"450 nm": 66, "550 nm": 70, "633 nm": 72, "650 nm": 72}, "permittivity_at_633_nm": {"ε1": -18, "ε2": 25}, "interband_ε2": {"0.5 eV": 116, "0.75 eV": 78, "1 eV": 53, "1.25 eV": 42, "1.5 eV": 40, "2 eV": 24, "3 eV": 9.5, "5 eV": 5.0}, "plasmonic_quality_−ε1/ε2_at_633_nm": 0.72, "colour_CIELAB": {"L*": 87, "a*": 0, "b*": 3, "C*": 3}, "sunlight_absorbed_by_an_opaque_piece_percent": 28, "daylight_through_a_10_nm_film_percent": 19, "width_of_hyperbolic_range_eV": 0.0, "absorption_of_a_small_sphere_in_water_um2_per_um3": {"400 to 700 nm": 14, "700 to 1350 nm": 3.2}, "mean_interband_ε2_from_800_to_2500_nm": 61}, "ground_state": {"method": "r²SCAN", "program": "dft", "energy_above_hull_meV_per_atom": 88, "magnetic_order": "none"}, "notes_on_the_results": {"notes": ["The free electrons' plasma energy is 4.67 eV (5.1 along b, 4.5 at 7° from a and 4.4 nearly perpendicular to the ab plane). The plasmon is given for light polarised in the direction in which the crystal conducts best. With the transitions between bands, the lowest plasmon lies at 9.72 eV, where that polarisation's ε₁ rises through zero and ε₂, with the free electrons' part, is 1.7.", "For light polarised in the direction in which the crystal conducts best, the ε₂ of the transitions between bands is already over 1 at 0.3 eV, the lowest energy that is looked at, so no onset is given. A clear window, in which it stays under 1 just above the plasmon, is looked for only where the plasmon lies under 5 eV.", "At 633 nm, depending on the polarisation, the reflectance runs from 65 to 75%, a contrast of 9 points by the unrounded values.", "The absorption of a small sphere of it in water has no strong, clear peak between 0.5 and 5 eV, but rises to 105 μm² per μm³ by 5 eV. The sphere's plasmon needs ε₁ near −3.5 and a small ε₂."]}, "run_times": {"this_property": ["r²SCAN single point with independent-particle optics (9 atoms, 384 k-points, 136 bands, k·p interpolation between the k-points): 60 s on 16 vCPUs (AMD EPYC)."]}}